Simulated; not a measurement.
{"formula": "La3CuAl2O9", "space_group": "P-3m1", "property": "electric field gradients and quadrupole couplings", "method": {"name": "r²SCAN", "program": "dft", "known_error": "In our tests on 74 crystals, none a known magnet or with a U, 83 quadrupole couplings lay typically 10% from the measured ones, but small ones can be far off, and in four salts with nearly degenerate d orbitals Fe's Mössbauer splittings were mostly 1.6 to 3 times too large."}, "notes": ["The gradients are for atoms at rest. Vzz is the tensor's principal value of largest size. A coupling is the size of eQVzz/h, for the isotope's tabulated quadrupole moment Q (Stone, IAEA, INDC(NDS)-0833, 2021). A site's number counts its element's sites in the structure's order.", "The gradients are those of the magnetic state, whose order, uneven filling of the orbitals or slight distortion can give a site a gradient or an asymmetry that the structure's symmetry forbids. Where it makes a site's atoms differ, the largest is given. An NQR line leaves out the hyperfine field of that order, which would split it.", "The remaining notes are on the crystal's structure and ground state.", "r²SCAN can choose the wrong magnetic order, or give one to a crystal that really has none."], "caution": "The crystal's structure or ground state is in some doubt; see the notes after the results.", "structure": {"cell": {"a": 5.387, "c": 6.606}, "sites": [["La", "1a", 0, 0, 0], ["La", "2d", "1/3", "2/3", 0.3396], ["Cu", "1b", 0, 0, 0.5], ["Al", "2d", "1/3", "2/3", 0.8409], ["O", "3e", 0.5, 0, 0], ["O", "6i", 0.1701, 0.8299, 0.6707]], "relaxed_in": "r²SCAN", "starting_structure": "a calculated one from the Alexandria database"}, "values": {"sites": {"La1": {"Vzz_1e21_V_per_m2": 0.155, "asymmetry": 0.73, "isotope": "139La", "quadrupole_coupling_size_MHz": 0.773, "highest_NQR_line_MHz": 0.156}, "La2": {"Vzz_1e21_V_per_m2": 0.134, "asymmetry": 0.5, "isotope": "139La", "quadrupole_coupling_size_MHz": 0.666, "highest_NQR_line_MHz": 0.139}, "Cu": {"Vzz_1e21_V_per_m2": 0.191, "asymmetry": 0.68, "Vzz_axis": "at 52° to its shortest bond (to O)", "isotope": "63Cu", "quadrupole_coupling_size_MHz": 1.02, "highest_NQR_line_MHz": 0.547}, "Al": {"Vzz_1e21_V_per_m2": 0.052, "asymmetry": 0.23, "isotope": "27Al", "quadrupole_coupling_size_MHz": 0.184, "highest_NQR_line_MHz": 0.055}, "O1": {"Vzz_1e21_V_per_m2": 1.8, "asymmetry": 0.03, "isotope": "17O", "quadrupole_coupling_size_MHz": 1.11, "highest_NQR_line_MHz": 0.334}, "O2": {"Vzz_1e21_V_per_m2": 5.97, "asymmetry": 0.01, "isotope": "17O", "quadrupole_coupling_size_MHz": 3.7, "highest_NQR_line_MHz": 1.11}}}, "ground_state": {"method": "r²SCAN", "program": "dft", "energy_above_hull_meV_per_atom": 45, "magnetic_order": "antiferromagnetic"}, "notes_on_the_results": {"notes": ["By Löwdin's projections, Cu's d orbitals hold 8.99 electrons, and dxy + dx²−y² − (dxz + dyz)/2 − dz² is +0.01, with z along the axis of Vzz. These counts move charge from anions to cations, so they compare only between sites with like neighbours, and to about 0.03 electron. A positive imbalance makes Vzz more positive, but uneven p orbitals, which aren't counted, often outweigh it.", "The remaining notes are on the crystal's structure and ground state.", "A non-collinear magnetic order, of which none was calculated, is likely to be lower.", "Without a U, the gap in r²SCAN of a compound with moments on an open d shell can be several times too narrow."]}, "run_times": {"this_property": ["r²SCAN single point with electric field gradients (30 atoms, 120 k-points, spin-polarised): 31 s on 16 vCPUs (AMD EPYC).", "r²SCAN single point (30 atoms, 120 k-points, spin-polarised): 35 s on 16 vCPUs (AMD EPYC).", "Together these used 18 vCPU-minutes."]}}